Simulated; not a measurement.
{"formula": "Y2Ni3PtSi4", "space_group": "P-4m2", "property": "orbital make-up of the electronic states", "method": {"name": "r²SCAN, with Löwdin's projections of the states", "program": "our DFT code", "known_error": "In our tests on 61 crystals, our DFT code and VASP agreed within 0.05 eV on a centre and 1 point on a share nine times in ten, but another choice of orbitals often changes a share by 10 to 60% of itself, and typically moves a centre by 0.1 eV, or by 0.3 for an early metal's d and 0.7 for a metal's p."}, "notes": ["Our DFT code projects the states on free atoms' orbitals, made orthogonal by Löwdin's method, and our own script averages over energy, so counts and shares are approximate.", "A shell's centre is the mean energy of the middle 80% of its filled states, over all its element's atoms, and its marks are the means around their 10% and 90% points. Its count includes its share of the bonds, so a formally empty shell has one too.", "Energies are from the Fermi level, and states are counted down to −12 eV, or −17 for Y 4d and Si 3p. A shell may have gaps between its marks, so its centre is a mean and needn't be a level. Weight in a distant band can pull a mark far out, and the centre too.", "Densities of states are of both spins, and are converged to about 5%, except beside narrow peaks and in dips. Those at the Fermi level are averaged over about 0.1 eV, so beside a steep edge they take in its tail.", "The rest of the states lies in shells that aren't named, such as most elements' outer s, or in no orbital, as between the atoms. Most metals' empty p shells aren't projected on, so their neighbours' counts and shares take in part of that weight.", "The d shell of Y is wide enough to take in part of the neighbours' states, so its weight in the filled states and at the Fermi level can be too high.", "These states are calculated without spin–orbit coupling, which would split Pt 5d."], "caution": "The crystal's structure or ground state is in some doubt; see the notes after the results.", "structure": {"cell": {"a": 3.962, "c": 9.666}, "sites": [["Y", "2g", 0, 0.5, 0.259], ["Ni", "1a", 0, 0, 0], ["Ni", "2g", 0, 0.5, 0.6213], ["Pt", "1b", 0.5, 0.5, 0], ["Si", "1c", 0.5, 0.5, 0.5], ["Si", "1d", 0, 0, 0.5], ["Si", "2g", 0, 0.5, 0.8572]], "relaxed_in": "r²SCAN", "starting_structure": "a calculated one from the Alexandria database"}, "values": {"filled_shells": {"Y 4d": {"electrons_per_atom": 2.3, "centre_eV": -2.98, "lower_mark_eV": -8.2, "upper_mark_eV": -0.4}, "Ni 3d": {"electrons_per_atom": 8.9, "centre_eV": -2.57, "lower_mark_eV": -4.2, "upper_mark_eV": -1.3}, "Pt 5d": {"electrons_per_atom": 8.9, "centre_eV": -4.62, "lower_mark_eV": -6.5, "upper_mark_eV": -2.2}, "Si 3p": {"electrons_per_atom": 3.0, "centre_eV": -3.88, "lower_mark_eV": -7.1, "upper_mark_eV": -0.9}}, "states_at_the_fermi_level_per_eV_per_atom": 0.4, "mean_states_per_eV_per_atom_in_ranges_from_the_fermi_level": {"−1.5 to 0 eV": 0.55, "−0.3 to 0 eV": 0.41, "0 to 0.3 eV": 0.43, "0 to 1.5 eV": 0.35}, "shares_at_the_fermi_level_percent": {"Ni 3d": 29, "Si 3p": 26, "Y 4d": 26, "Pt 5d": 9, "the rest": 10}, "states_at_the_fermi_level_per_eV_per_atom_of_its_element": {"Y 4d": 0.52, "Ni 3d": 0.39, "Pt 5d": 0.35, "Si 3p": 0.26}}, "ground_state": {"method": "r²SCAN", "program": "our DFT code", "energy_above_hull_meV_per_atom": 0, "magnetic_order": "ferromagnetic", "kind_of_order_is_decided_in_this_method": false}, "notes_on_the_results": {"notes": ["Within 1.5 eV of the Fermi level the density of states, per eV and atom and averaged over about 0.1 eV, is highest (0.77) at −1.20 eV. Within 1.5 eV of the Fermi level it is lowest (0.29) at +0.55 eV.", "The remaining notes are on the crystal's structure and ground state.", "The magnetic order is undecided, since the lowest states are too close to rank with confidence. DFT often gives a metal weak moments that the real one lacks, so this one's may not be real."]}, "run_times": {"this_property": ["Our DFT code, r²SCAN single point with density of states (10 atoms, 324 k-points, 2,023-point k-mesh for the density of states, spin-polarised): 64 s on 16 vCPUs (AMD EPYC)."]}}